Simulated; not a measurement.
{"formula": "LaY3", "space_group": "Cmmm", "property": "magnetic moments under pressure", "method": {"name": "r²SCAN, from cells of slightly less and more volume with the shape and atoms relaxed, at 0 K", "program": "dft", "known_error": "In our tests of r²SCAN on three strongly magnetic metals, the net moment's fall with pressure was within 12% of the measured one in two of them, but three times too small in YFe₂, and in 29 crystals whose d ln m/d ln V was 1 or more, another meta-GGA found no magnetic order in half, and typically differed by a factor of two in the rest."}, "caution": "The crystal's structure or ground state is in some doubt; see the notes after the results.", "structure": {"cell": {"a": 7.349, "b": 10.149, "c": 3.693}, "sites": [["La", "2a", 0, 0, 0], ["Y", "2b", 0.5, 0, 0], ["Y", "4f", 0.25, 0.25, 0.5]], "relaxed_in": "r²SCAN", "starting_structure": "a calculated one from the Alexandria database"}, "values": {"log_moment_slope_with_log_volume": 5.83, "hydrostatic_bulk_modulus_GPa": 28.7}, "ground_state": {"method": "r²SCAN", "program": "dft", "energy_above_hull_meV_per_atom": 59, "magnetic_order": "antiferromagnetic"}, "notes_on_the_results": {"notes": ["With 2% less and more volume (steps of 0.02 in ln V), and the shape and atoms relaxed, in the same magnetic order, the pressure changes by +0.58 and −0.57 GPa, which is a bulk modulus of 28.7 GPa. Each 1% of volume changes a by 0.34%, b by 0.29% and c by 0.36%.", "The integral of the spin density's size, which is 0.55 μB per atom, changes by −13.06% when squeezed and by +10.24% when stretched, so d ln m/d ln V is 5.83.", "The remaining notes are on the crystal's structure and ground state.", "Another structure of this formula, one built by analogy with a form of LaTb₃, in space group P6_3/mmc, lies 34 meV per atom below the crystal.", "Only some starts reach its moments, and DFT often gives such a metal moments that the real one lacks, so this one's may not be real."]}, "run_times": {"this_property": ["r²SCAN relaxation in a fixed cell, 8 runs (8 atoms, 336 k-points, spin-polarised, 1 step): 36 to 64 s each on 16 vCPUs (AMD EPYC), summing to 6.2 min."]}}